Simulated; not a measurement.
{"formula": "La4CoN", "space_group": "C2/m", "property": "one free layer's structure and bands, and the energy to peel it off the crystal", "method": {"name": "r²SCAN+rVV10", "program": "dft", "known_error": "Layers with moments or a Hubbard U are all but untested against measurement, and in our tests of r²SCAN+rVV10 on others its exfoliation energies lay within the wide scatter of measurements for three crystals and 35% under the one measurement for a fourth, and of gapless layers only graphene has been compared, whose work function it put 0.3 eV too low."}, "notes": ["The layer's values leave out spin–orbit coupling.", "The free layer keeps the order of spins that it has within the crystal, and no other was tried.", "r²SCAN can give a metal moments that the real one lacks, so the layer's may be false, and so may the bands that it has with them.", "The layer was relaxed with about 14 Å of vacuum between its images, keeping its symmetry, and wasn't tested for distortions or unstable vibrations. Its cell is converged to about 0.3% by its stress, with any steps made between relaxations in fixed cells.", "The space group and the ground state are the bulk crystal's, as are the sizes of the errors in the later notes, though their warnings about the method hold for the layer too."], "caution": "Some of these results are doubtful; see the notes after them.", "structure": {"free_layer": {"layer_group_in_its_standard_setting": "p2/m11", "cell": {"a": 3.789, "b": 6.744, "gamma": 90.0}, "columns": ["element", "x", "y", "height_Å", "moment_within_its_sphere_μB"], "atoms": [["La", 0.0, 0.1398, -1.445, -0.08], ["La", 0.5, 0.6904, -1.427, 0.0], ["La", 0.5, 0.3096, 1.427, 0.0], ["La", 0.0, 0.8602, 1.445, -0.08], ["Co", 0.0, 0.5, 0.0, -0.38], ["N", 0.5, 0.0, 0.0, 0.02]], "relaxed_in": "r²SCAN+rVV10"}, "bulk_crystal": {"cell": {"a": 13.35, "b": 3.971, "c": 6.559, "beta": 104.36}, "sites": [["La", "4i", 0.1094, 0, 0.3851], ["La", "4i", 0.3846, 0, 0.1485], ["Co", "2a", 0, 0, 0], ["N", "2d", 0, 0.5, 0.5]], "relaxed_in": "r²SCAN+rVV10", "starting_structure": "a calculated one from the Alexandria database"}}, "values": {"exfoliation_energy_meV_per_Å2": 71.4, "exfoliation_energy_meV_per_atom": 310, "layer_band_gap_eV": 0.0, "layer_states_at_fermi_level_per_eV_per_atom": 0.88, "layer_work_function_eV": 3.07, "layer_magnetic_order": "ferromagnetic", "layer_net_moment_μB_per_formula_unit": 1.39, "layer_thickness_between_outermost_nuclei_Å": 2.89, "layer_strain_when_freed_percent": {"least": -4.6, "greatest": 2.8}, "layer_spacing_in_the_crystal_Å": 6.47, "shortest_contact_between_layers_Å": 4.15}, "ground_state": {"method": "r²SCAN+rVV10", "program": "dft", "energy_above_hull_meV_per_atom": 93, "magnetic_order": "ferromagnetic", "kind_of_order_is_decided_in_this_method": false}, "notes_on_the_results": {"notes": ["Those differ slightly, which adds to the error of any difference between the runs, and can by itself fail a check.", "The shortest contact between the crystal's layers is La–La, which may be partly a chemical bond, unlike those in the van der Waals crystals of our tests.", "The remaining notes are on the crystal's structure and ground state.", "The magnetic order is undecided, since no order with opposed spins was tried. DFT often gives a metal weak moments that the real one lacks, so this one's may not be real."]}, "run_times": {"this_property": ["r²SCAN+rVV10 single point, 8 runs (6 atoms, 1,386 k-points, spin-polarised): 2.2 to 4.2 min each on 16 vCPUs (AMD EPYC), summing to 24 min.", "r²SCAN+rVV10 single point, 3 runs (6 atoms, spin-polarised, cell with vacuum): from 2.6 min (135 k-points) to 5.3 min (126 k-points) on 16 vCPUs (AMD EPYC), summing to 11 min.", "r²SCAN+rVV10 relaxation in a fixed cell, 17 runs (6 atoms, 126 k-points, cell with vacuum): from 41 s (3 steps) to 20 min (spin-polarised, 9 steps) on 16 vCPUs (AMD EPYC), summing to 2.2 h.", "r²SCAN+rVV10 single point with band energies, 3 runs (6 atoms, 135 k-points, bands at 176 k-points, spin-polarised, cell with vacuum): 2.3 to 4.3 min each on 16 vCPUs (AMD EPYC), summing to 9.2 min.", "Together these used 47 vCPU-hours."]}}